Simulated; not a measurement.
{"formula": "Gd2Ni2O5", "space_group": "P4/mmm", "property": "dielectric response", "method": {"name": "r²SCAN+U (U = 2.4 eV on Ni) finite displacements for the vibrations and the Born charges, by forces and Berry phases, and HSE06 perturbation theory for the electronic permittivity, at 0 K, in its magnetic order and averaged over that order's domains", "program": "dft", "known_error": "In our tests of this method on magnetic insulators in which HSE06 gave a value, most of them with a U, the electronic permittivity was typically 5% from the measured one (12 crystals, whose mean errors reached 10%), and the static one typically 7% (15, many measured at room temperature, whose mean errors reached 21%)."}, "notes": ["Perturbation theory here doesn't take r²SCAN with spin, so the electronic permittivity is HSE06's, on the same structure.", "The indices and the reflectance, at normal incidence, hold well below the gap and above the vibrations, and the polarisability is by Clausius and Mossotti's relation. A single permittivity is a mean over directions, and the single index and the reflectance follow from the mean electronic permittivity. The principal indices are listed lowest first, and the birefringence is their spread.", "Tensors have x along a and y in the plane of a and b, and a Born tensor is that of the atom at its site's listed position, with a row for each direction of the field. An element's sites are numbered in the structure's order.", "The listed frequencies are harmonic, at Γ and transverse, with each degenerate set given once, and a negative one is imaginary. Stability away from Γ wasn't calculated.", "The remaining notes are on the crystal's structure and ground state.", "In our tests on oxides, the gap in r²SCAN with a U missed measured ones by 0.5 eV on average, and was about as often too wide as too narrow.", "r²SCAN+U can choose the wrong magnetic order, or give one to a crystal that really has none."], "caution": "Some of these results are doubtful; see the notes after them.", "structure": {"cell": {"a": 3.879, "c": 6.903}, "sites": [["Gd", "1a", 0, 0, 0], ["Gd", "1b", 0, 0, 0.5], ["Ni", "2h", 0.5, 0.5, 0.2757], ["O", "1c", 0.5, 0.5, 0], ["O", "4i", 0, 0.5, 0.2858]], "relaxed_in": "r²SCAN+U (U = 2.4 eV on Ni)", "starting_structure": "a calculated one from the Open Quantum Materials Database"}, "values": {"static_permittivity": null, "electronic_permittivity": 5.55, "ionic_permittivity": null, "refractive_index": 2.36, "principal_refractive_indices": [2.321, 2.321, 2.425], "birefringence": 0.104, "reflectance_below_the_gap": 0.163, "electronic_polarisability_Å3_per_formula_unit": 14.9, "static_permittivity_tensor": null, "electronic_permittivity_tensor": [[5.39, 0, 0], [0, 5.39, 0], [0, 0, 5.88]], "born_charges_e": [{"site": "Gd1", "mean": 4.45, "tensor": [[4.48, 0, 0], [0, 4.48, 0], [0, 0, 4.41]]}, {"site": "Gd2", "mean": 4.35, "tensor": [[4.31, 0, 0], [0, 4.31, 0], [0, 0, 4.42]]}, {"site": "Ni", "mean": 1.81, "tensor": [[2.14, 0, 0], [0, 2.14, 0], [0, 0, 1.15]]}, {"site": "O1", "mean": -2.56, "tensor": [[-2.51, 0, 0], [0, -2.51, 0], [0, 0, -2.66]]}, {"site": "O2", "mean": -2.47, "tensor": [[-2.71, 0, 0], [0, -2.57, 0], [0, 0, -2.11]]}], "infrared_active_frequencies_cm-1": [-156, -41, 62, 154, 175, 276, 288, 649, 710], "permittivity_that_each_adds": null, "other_optical_frequencies_cm-1": [91, 148, 261, 301, 328, 411, 645], "highest_polar_longitudinal_frequency_cm-1": 736}, "ground_state": {"method": "r²SCAN+U", "program": "dft", "energy_above_hull_meV_per_atom": 276, "magnetic_order": "antiferromagnetic"}, "notes_on_the_results": {"notes": ["The static permittivity is too unsure to count as a result. A vibration at Γ is imaginary, at 156i cm⁻¹, so in r²SCAN+U the crystal would distort, unless zero-point motion or heat holds it. The ions' response holds only at a minimum. Moving the atoms along the vibration at 156i cm⁻¹ would lower the space group to Amm2 or Pmm2, or further, depending on how its components are combined. From the electrons and the real vibrations alone, the static permittivity would be 17.9 in the plane of a and b and 10.3 along c, with a mean of 15.4.", "The lowest optical vibration's kinetic energy is 64% O and 32% Gd, and the highest one's 92% O.", "By site, the lowest vibration's kinetic energy is 61% O1 and 32% Gd1.", "Where the gap without exact exchange is narrow or closed, as it is here, HSE06's electronic permittivity can be far off.", "Whether it has a gap depends on its magnetic state, since it is a metal in at least one other that was tried.", "The structure's symmetry forbids piezoelectricity.", "For comparison, the crystal was relaxed again and calculated wholly in PBEsol, with a U of 6.2 eV on Ni. Its volume there is 0.9% smaller. That gives a mean electronic permittivity of 6.93 and no firm static one, with the lowest vibration at 167i cm⁻¹. That relaxation, and any run in PBEsol with phonons or Berry phases, count in this record's times, but not in its values."]}, "run_times": {"this_property": ["r²SCAN+U finite-difference Γ-point phonons with their ground state (18 atoms, 72 k-points, spin-polarised): 14 min on 16 vCPUs (AMD EPYC).", "r²SCAN+U single point with Berry-phase polarisation, 13 runs (18 atoms, 180 k-points, spin-polarised): 87 s to 4.0 min each on 16 vCPUs (AMD EPYC), summing to 35 min.", "HSE06 single point (18 atoms, 36 k-points, spin-polarised): 54 s on 16 vCPUs (AMD EPYC).", "HSE06 DFPT permittivity and Born charges with their ground state (18 atoms, 36 k-points, spin-polarised): 20 min on 32 vCPUs (AMD EPYC).", "PBEsol+U single point, 2 runs (18 atoms, spin-polarised): 19 s (192 k-points) and 55 s (54 k-points) on 4 vCPUs.", "PBEsol+U relaxation (18 atoms, 54 k-points, spin-polarised, 7 steps): 35 s on 4 vCPUs (Intel Xeon 6975P-C).", "PBEsol+U single point with band energies, 2 runs (18 atoms, 192 k-points, spin-polarised): 44 s (bands at 40 k-points) and 50 s (bands at 29 k-points) on 4 vCPUs.", "PBEsol+U DFPT Γ-point phonons, permittivity and Born charges with their ground state (18 atoms, 96 k-points, 384-point k-mesh for the field's response in a reduced basis, spin-polarised): 24 min on 16 vCPUs (AMD EPYC).", "Together these used 31 vCPU-hours."]}}